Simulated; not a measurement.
{"formula": "RbAlF4", "space_group": "I4/mcm", "property": "relaxed structure and formation energy", "method": {"name": "r²SCAN", "program": "dft", "known_error": "On oxides and halides in our tests, it missed measured formation enthalpies by 0.07 eV per atom and volumes by 1% on average. Its competing phases and elements may have used any of our builds. Put on one zero, their energies agreed within 0.13 meV per atom in nine of ten, but about one magnetic run in fifty ended in another state."}, "notes": ["A learned potential took the relaxation's first steps, and DFT finished it. No distortion of lower symmetry was looked for, except any that an order of spins or orbitals brings, so the crystal may be unstable against one.", "The hull is built from a list of measured and predicted phases of these elements, in the same method. Most of those were relaxed by a learned potential and then loosely by DFT, which in a few left the potential's cell as it was.", "A label such as Rb1 counts that element's sites, in the structure's order.", "The formation energy is relative to bcc Rb, fcc Al and F₂ molecules.", "A real form can lie above another if it is made at high pressure or temperature. DFT can also misrank two forms, as r²SCAN puts rutile above anatase, and hcp Co above bcc.", "The gap of a halide in r²SCAN is typically 25 to 35% too narrow, by our tests."], "structure": {"cell": {"a": 11.682, "c": 12.531}, "sites": [["Rb", "4a", 0, 0, 0.25], ["Rb", "16l", 0.1595, 0.6595, 0.1864], ["Al", "4d", 0, 0.5, 0], ["Al", "16k", 0.0767, 0.2077, 0], ["F", "8g", 0, 0.5, 0.1395], ["F", "8h", 0.2808, 0.7808, 0], ["F", "16k", 0.0013, 0.6558, 0], ["F", "16k", 0.0665, 0.8578, 0], ["F", "32m", 0.0795, 0.2091, 0.1404]], "relaxed_in": "r²SCAN", "before_relaxation": {"source": "a measured one from the Crystallography Open Database", "space_group": "I-4c2", "cell": {"a": 11.666, "c": 12.551}, "sites": [["Rb", "4a", 0, 0, 0.25], ["Rb", "16i", 0.1585, 0.3404, 0.3119], ["Al", "4d", 0, 0.5, 0], ["Al", "16i", 0.0763, 0.2074, 0.0007], ["F", "8g", 0, 0.5, 0.1379], ["F", "8h", 0.2816, 0.7816, 0], ["F", "16i", 0.0011, 0.3445, 0.5015], ["F", "16i", 0.0667, 0.1419, 0.5012], ["F", "16i", 0.0777, 0.2061, 0.8615], ["F", "16i", 0.0801, 0.2111, 0.14]]}}, "values": {"formation_energy_eV_per_atom": -3.647, "energy_above_hull_meV_per_atom": 6, "cohesive_energy_eV_per_atom": 4.96, "band_gap_eV": 8.06, "gap_is_direct": false, "least_direct_gap_eV": 8.07, "density_g_per_cm3": 3.66, "volume_Å3_per_atom": 14.25, "magnetic_order": "none", "dimensions_of_bonding": 3, "is_polar": false, "nearest_neighbours_Å": {"Al–F": 1.75, "Rb–F": 2.7}, "neighbours": {"Rb1": "8 F at 2.95 Å [8 more F at 3.63 Å]", "Rb2": "13 F at 2.70 to 3.46 Å and 1 Rb at 3.39 Å [1 more F at 4.05 Å]", "Al1 and Al2": "6 F at 1.75 to 1.87 Å [AlF₆ octahedron, angles 85 to 93°]", "F1": "1 Al at 1.75 Å and 4 Rb (2 at 2.70 and 2 at 3.42 Å)", "F2 and F3": "2 Al at 1.82 to 1.87 Å (144 to 150° apart) and 2 Rb at 2.98 to 3.08 Å", "F4": "2 Al at 1.82 and 1.84 Å (180° apart)", "F5": "1 Al at 1.76 Å and 4 Rb at 2.82 to 3.24 Å"}, "shortest_distances_of_other_pairs_Å": {"Rb–Al": 3.52, "Al–Al": 3.53}, "lowest_mixture_of_other_formulas": [{"formula": "Rb2AlF5", "space_group": "P4/mmm", "share_of_atoms": 0.667, "formation_energy_eV_per_atom": -3.515, "structure_is_by_analogy": true}, {"formula": "AlF3", "space_group": "R-3c", "share_of_atoms": 0.333, "formation_energy_eV_per_atom": -3.87, "structure_is_from": "the Materials Project"}], "energy_above_that_mixture_meV_per_atom": -13}, "measured": ["Measured at an unlisted temperature, in space group I-4c2: a = 11.666 Å and c = 12.551 Å (Fourquet et al., Acta Crystallographica B, 1980; COD 1000175). The relaxed volume is 0.1% larger. The relaxed crystal is more symmetric than the measured one: its cell's shape differs by strains of up to 0.2%, and its atoms are displaced by up to 0.05 Å.", "Measured on RbAlF4 (P4/mbm): volume 13.75 Å³/atom (diffraction).", "Measured on RbAlF4 (P4/mbm): volume 13.84 Å³/atom (diffraction)."], "notes_on_the_results": {"notes": ["The crystal's relaxation began in space group I-4c2 with 60 atoms in the primitive cell, and ended within 0.03 Å of the higher symmetry of space group I4/mcm.", "Through its 6 F, each Al shares corners with 4 Al (Al–F–Al 144 to 180°). That count leaves out Rb.", "The crystal lies 6 meV per atom above another structure of this formula, a measured one (COD 1000455) in space group P4/mbm. That structure has a formation energy of −3.653 eV per atom and 13.7 Å³ per atom, and is listed with 12 atoms in its primitive cell. On its own mesh of k-points, that structure's gap is 8.2 eV in r²SCAN.", "No moments survive from a start with parallel spins.", "The band gap is indirect, from the zone-boundary point k = (0, 0, 1) to Γ. The least direct gap lies at Γ. Here k is in the reciprocal axes of the conventional cell."]}, "run_times": {"relaxation_and_ground_state": ["The learned potential PET-MAD, first guess at the structure, which DFT may not use (60 atoms): 12 s on 4 vCPUs (AMD EPYC).", "r²SCAN single point, 2 runs (60 atoms): 25 s (75 k-points) and 29 s (16 k-points, spin-polarised) on 16 vCPUs (Intel Xeon).", "r²SCAN relaxation (60 atoms, 16 k-points, 6 steps): 30 s on 16 vCPUs (Intel Xeon).", "r²SCAN single point with band energies, 2 runs (60 atoms, 16 k-points): 17 s (bands at 14 k-points) and 21 s (bands at 6 k-points) on 16 vCPUs (Intel Xeon).", "Together these used 33 vCPU-minutes."]}}